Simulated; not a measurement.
{"formula": "CuGaSe2", "space_group": "I-42d", "property": "point defect", "of": {"defect": "Si on Ga's site"}, "method": {"name": "r²SCAN supercell at one k-point, searched from several starting structures in PBEsol, corrected for its size, and set against HSE06's band edges, with the energies of the states that are stable or nearly so from a larger supercell of 128 atoms", "program": "VASP 6.6.1, with our DFT code for the band edges and the permittivity, and pydefect 0.10.1 for the correction", "known_error": "Twenty donors' levels were 0.15 eV from measured ones on average, but the seven deeper than 0.1 eV were 0.4 off and the worst 1.4; formation energies were 0.5 eV off for Schottky and Frenkel pairs, nearly all in halides, and a like calculation of neutral oxygen vacancies was 0.8 eV off; those tests had no larger supercell."}, "notes": ["Charges from +1 to −1 were calculated, in a supercell of 48 atoms whose images lie 10.5 Å apart. There, at one mean-value k-point, away from Γ, VASP relaxed nine defect structures with PBEsol, and then, with r²SCAN, the best at each charge that the defect held. A relaxation stops, often at its first step in the second functional, once it is predicted to gain under 4 meV more in the first or 8 meV in the second, and that gain is counted. One that runs out of steps may have up to 50 meV left. The size correction (after Kumagai and Oba) uses a static permittivity of 11.7 to 12.5 by axis.", "A DX centre isn't ruled out, since the search has missed that deep state of charge −1 in other such donors. Only the nearest neighbours are listed, so longer bonds may be left out.", "The remaining notes are on the crystal's structure and ground state.", "r²SCAN puts Cu's and Ag's filled d levels too high, so such a compound's gap is typically 0.6 to 1.1 eV too narrow, and can close."], "structure": {"cell": {"a": 5.608, "c": 11.099}, "sites": [["Cu", "4a", 0, 0, 0], ["Ga", "4b", 0, 0, 0.5], ["Se", "8d", 0.2464, 0.25, 0.125]], "relaxed_in": "r²SCAN", "starting_structure": "a measured one from the Crystallography Open Database"}, "values": {"host_band_gap_eV": 1.35, "stable_charges": [1, 0], "further_charges_may_be_stable": true, "transition_levels": [{"charges": "+1/0", "above_valence_band_eV": 1.34, "below_conduction_band_eV": 0.01, "kind": "shallow donor"}], "formation_energy_with_fermi_level_at_valence_band_top_eV": {"+1": -0.11, "0": 1.23, "-1": 2.96}, "formation_energy_with_fermi_level_in_mid_gap_eV": 0.56, "growth_for_these_energies": {"favours_the_defect": "most", "chemical_potentials_from_elements_at_0_K_eV": {"Si": -0.3, "Ga": -1.02}, "in_equilibrium_with": ["solid Cu₄Si from our own calculations", "solid SiSe₂ from the Materials Project", "solid Cu₃SiSe₄ from OQMD"]}}, "ground_state": {"method": "r²SCAN", "program": "our DFT code", "energy_above_hull_meV_per_atom": 0, "magnetic_order": "none"}, "notes_on_the_results": {"notes": ["Aligned by the mean electrostatic potential, HSE06's valence-band top lies 0.58 eV below r²SCAN's, and its conduction-band bottom 0.21 eV above r²SCAN's, whose gap is 0.56 eV with the supercell's settings. Unless it is said below, a deep level stays put while those edges move, so its depth changes by that edge's shift.", "With r²SCAN, VASP also relaxed the states that are stable or nearly so in a larger supercell, of 128 atoms whose images lie 15.8 Å apart, and corrected them likewise. That changed their energies by 0.00 eV at +1 and −0.03 eV at 0. The results include those changes, while the structures and any other state's energy are the first cell's. Counting from the valence-band top, the first cell alone gave (+1/0) shallow, about 0.01 eV from the conduction-band bottom by a hydrogen-like model.", "The level (+1/0) is shallow: no deeper state of its electron was found by a search that began in PBEsol, and a hydrogen-like model with a calculated band mass of 0.1 free-electron masses binds it by roughly 0.01 eV. No negative state was found to be stable in the gap (though the crossing (+1/−1) lies only 0.19 eV inside the conduction band).", "At a charge of +1, it has 4 Se at 2.34 Å, where Ga had 4 Se at 2.43 Å.", "At a charge of −1 it or the atoms near it can rearrange, but the best such structure that was found misses being stable by 0.38 eV where it comes nearest: it has 3 Se at 2.46 to 2.52 Å, 2 Cu at 2.57 to 2.62 Å and 1 Ga at 2.98 Å, where Ga had 4 Se at 2.43 Å, and lies 1.7 Å off the site.", "With the Fermi level less than 0.11 eV above the valence-band top its energy is below zero, so it would form until it had pushed the Fermi level back."]}, "run_times": {"this_property": ["Our DFT code, r²SCAN single point (8 atoms, 75 k-points): 12 s on 4 vCPUs (Intel Xeon).", "Our DFT code, HSE06 single point with band energies (8 atoms, 5×5×5 k-mesh, bands at 1 k-point): 2.5 min on 16 vCPUs (Intel Xeon).", "Our DFT code, r²SCAN single point with band energies (8 atoms, 5×5×5 k-mesh, bands at 4 k-points): 17 s on 4 vCPUs (Intel Xeon).", "Our DFT code, r²SCAN DFPT Γ-point phonons, permittivity and Born charges with their ground state (8 atoms, 245 k-points, 245-point k-mesh for the density and further k-points of its own for the field's response): 2.4 min on 16 vCPUs (Intel Xeon).", "pydefect, finite-size charge corrections, 13 runs: 1 to 3 s each on 4 vCPUs (AMD EPYC), summing to 29 s.", "Its runs, timed or not, include those on the perfect crystal, and any on an element, but not those behind its hull of competing phases."]}}